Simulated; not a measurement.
{"formula": "La2Ni2Sn3", "space_group": "Cmcm", "property": "plasma frequency and Fermi velocity", "method": {"name": "r²SCAN", "program": "The DFT code and BoltzTraP2 26.3.1", "known_error": "In our tests on 28 metals, its plasma frequencies missed the measured ones by 13% in the median and were mostly too high, most of all in the magnets Fe and FeSn, at 1.7 and 2.6 times the measured."}, "notes": ["BoltzTraP2 interpolated the bands from 5510 irreducible k-points. The sums over the Fermi surface are at 300 K, without spin–orbit coupling. The plasma frequency is Drude's, unscreened. All electrons are taken to have one mean free path λ, which isn't calculated. Correlations that make electrons heavier are left out."], "structure": {"cell": {"a": 4.613, "b": 19.651, "c": 7.24}, "sites": [["La", "4c", 0, 0.0447, 0.25], ["La", "4c", 0, 0.8341, 0.25], ["Ni", "8f", 0, 0.2958, 0.5567], ["Sn", "4c", 0, 0.2179, 0.25], ["Sn", "8f", 0, 0.4271, 0.0513]], "relaxed_in": "r²SCAN", "starting_structure": "a calculated one from the Alexandria database"}, "values": {"plasma_frequency_eV": 2.05, "rms_fermi_velocity_1e5_m_per_s": 2.86, "resistivity_times_mean_free_path_1e-16_ohm_m2": 36.6, "lowest_plasma_frequency_eV": 1.74, "highest_plasma_frequency_eV": 2.28, "resistivity_times_mean_free_path_along_best_axis_1e-16_ohm_m2": 29.6, "resistivity_times_mean_free_path_along_worst_axis_1e-16_ohm_m2": 52.5}, "ground_state": {"method": "r²SCAN", "program": "dft", "energy_above_hull_meV_per_atom": 92, "magnetic_order": "none"}, "notes_on_the_results": {"notes": ["The plasma frequency is 2.28 eV along a, 2.09 along c and 1.74 along b, with a root mean square of 2.05. On their own k-mesh, these sums have 0.46 states per eV and atom at the Fermi level.", "The resistivity times λ is 29.6 × 10⁻¹⁶ Ω m² along a, 34.4 along c and 52.5 along b, with a harmonic mean of 36.6."]}, "run_times": {"this_property": ["r²SCAN single point with band energies, 16 runs (14 atoms, 162 k-points): from 26 s (bands at 51 k-points) to 2.3 min (bands at 1,102 k-points) on 16 vCPUs, summing to 18 min.", "BoltzTraP2, band interpolation and Boltzmann transport, 5 runs (14 atoms): from 2 s (7 bands, 51 irreducible k-points) to 23 s (8 bands, 1,990 irreducible k-points) on 4 vCPUs (AMD EPYC), summing to 35 s.", "BoltzTraP2, band interpolation and Boltzmann transport (14 atoms, 8 bands, 5,510 irreducible k-points): 90 s on 32 vCPUs (AMD EPYC).", "Together these used 5.6 vCPU-hours."]}}